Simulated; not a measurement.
{"material": "amorphous Al₇₅Mg₁₉La₆ oxide", "nominal_atomic_percent": {"Al": 31.19, "La": 2.49, "Mg": 7.9, "O": 58.42}, "how_its_cells_were_made": "The learned potential PET-MAD-S 1.6 cooled 6 melts of about 101 atoms (starting temperature 3100 to 3400 K) at 67 to 75 K/ps, with its pressure corrected to DFT's, to 45% of their starting temperature, and then to 300 K in a few ps. VASP, in r²SCAN+rVV10 without spin, then relaxed each glass's atoms and volume at 0 K. Springs kept the hot anions from pairing. So fast a quench leaves more disorder than a real glass has, and the composition may really crystallise or unmix.", "cell": "Number 3 of 6. One cell's values scatter about the glass's.", "atoms_in_the_cell": {"Al": 31, "La": 3, "Mg": 8, "O": 59}, "structure": {"method": "A learned potential's quench, last relaxed in r²SCAN+rVV10 by our DFT code.", "cubic_cell_side_angstrom": 10.493, "positions_angstrom": {"Al": [[8.61, 1.81, 6.43], [1.94, 9.4, 2.88], [3.55, 8.35, 7.67], [5.16, 9.94, 5.3], [4.29, 5.88, 8.27], [4.82, 2.51, 0.14], [6.59, 2.23, 4.15], [9.12, 0.63, 3.45], [6.82, 4.83, 9.62], [8.56, 5.73, 5.57], [6.14, 5.28, 3.8], [7.44, 9.57, 7.3], [6.42, 4.08, 6.77], [4.39, 7.42, 3.16], [7.37, 1.7, 9.1], [10.12, 5.2, 0.16], [5.87, 8.02, 9.94], [1.77, 6.7, 2.51], [0.07, 7.82, 0.53], [9.79, 8.2, 3.74], [1.44, 9.77, 8.87], [4.31, 2.97, 2.59], [10.15, 9.8, 6.33], [1.95, 1.62, 4.58], [9.47, 5.13, 2.86], [0.6, 4.19, 4.71], [7.43, 6.37, 1.62], [9.17, 4.09, 8.33], [9.74, 0.35, 0.32], [4.44, 1.99, 6.08], [4.43, 0.73, 8.74]], "La": [[1.35, 2.34, 1.53], [1.49, 2.42, 8.08], [1.09, 6.18, 7.86]], "Mg": [[4.85, 10.29, 2.04], [2.14, 8.8, 5.48], [3.5, 5.12, 5.59], [8.72, 8.07, 9.05], [7.98, 3.05, 1.34], [3.32, 8.7, 0.28], [7.09, 8.41, 4.03], [3.0, 5.4, 0.43]], "O": [[5.22, 1.16, 4.64], [3.51, 2.08, 9.43], [1.46, 8.53, 10.17], [9.95, 3.94, 1.57], [7.25, 2.69, 5.73], [1.15, 6.03, 0.9], [5.82, 1.2, 9.69], [8.53, 1.61, 10.42], [0.23, 8.6, 5.16], [4.74, 3.68, 6.37], [2.71, 1.86, 6.11], [1.76, 8.37, 7.54], [3.58, 3.69, 1.15], [2.91, 2.46, 3.4], [6.73, 9.33, 5.75], [5.26, 8.98, 0.7], [0.54, 2.54, 4.13], [7.89, 0.76, 7.69], [1.62, 4.59, 6.06], [0.84, 5.5, 3.45], [6.17, 3.65, 0.22], [8.51, 4.66, 9.98], [10.22, 0.72, 2.03], [4.44, 5.87, 4.07], [9.37, 4.53, 4.58], [2.63, 7.89, 3.72], [9.77, 2.81, 7.24], [3.43, 6.92, 1.65], [5.92, 5.29, 8.16], [8.65, 7.03, 4.39], [4.38, 7.49, 9.1], [3.34, 9.85, 8.86], [9.13, 5.52, 7.22], [9.2, 6.58, 1.66], [8.62, 9.43, 3.31], [7.39, 3.35, 8.24], [6.7, 6.52, 0.01], [9.36, 9.15, 0.1], [0.58, 8.23, 2.37], [7.61, 4.84, 2.56], [6.87, 8.71, 8.71], [9.05, 8.85, 7.3], [0.31, 4.2, 9.24], [10.0, 6.76, 9.65], [2.98, 5.07, 9.04], [5.62, 3.58, 3.58], [5.04, 1.66, 1.7], [5.08, 0.79, 7.14], [0.79, 0.77, 9.97], [2.9, 10.08, 1.67], [3.55, 6.6, 6.88], [5.11, 9.07, 3.66], [3.91, 9.14, 6.16], [6.28, 6.94, 2.85], [0.74, 0.17, 7.42], [6.84, 5.32, 5.49], [9.33, 0.61, 5.31], [7.85, 1.78, 3.06], [1.82, 10.43, 4.26]]}}, "density": {"method": "The volume that VASP's r²SCAN+rVV10 gave after the learned potential's quench.", "known_error": "It was 4% from the measured density (root mean square) in 45 oxide glasses and dense films.", "g_per_cm3": 3.44}, "thermal_conductivity": {"method": "Calculated by the harmonic theory of Allen and Feldman, in r²SCAN+rVV10 without spin, by our plane-wave PAW DFT code. That relaxed the cell's atoms again at its volume, to 0.003 eV/Å, and found its force constants by perturbation theory, at 500 eV and Γ. They were interpolated to 4×4×4 wavevectors, with the long-ranged forces of the Born charges. A mode's diffusivity sums its couplings to the others by the heat flux, and we gave that sum's delta function a Gaussian's standard deviation of 1.4 meV, which is four spacings of the lower half of the modes. The modes have Bose–Einstein statistics, and the structure is frozen at every temperature. Anharmonicity, the long free paths of sound waves, any electrons' heat and a film's interfaces are left out.", "known_error": "It usually reads low, and it failed its check on films. For about 55 bulk oxide glasses at room temperature, it gave a median 0.8 of the measured value, and 0.65 to 1.1 for eight in ten. About a quarter of those were measured as diffusivities, which we multiplied by our own heat capacities. For 19 oxide and nitride films the median was 0.8 too, but that range was 0.5 to 1.6, and it predicted the changes between one laboratory's films no better than assuming none. In–Zn and In–Ga–Zn oxides read 0.45 to 0.75, and no oxide of Hf or Zr could be checked. Other temperatures are nearly unchecked, and the cold values can be much lower still, as Si₃N₄'s was at 100 K.", "at_300_k_w_per_m_k": 1.3, "along_x_y_and_z_at_300_k_w_per_m_k": [1.28, 1.23, 1.38], "by_temperature_w_per_m_k": {"100 K": 0.524, "150 K": 0.81, "200 K": 1.03, "250 K": 1.18, "300 K": 1.3, "400 K": 1.44, "500 K": 1.53, "600 K": 1.58}}, "dielectric_response": {"method": "Perturbation theory in r²SCAN+rVV10 by our DFT code, on a shifted 2×2×2 mesh, with the ions' part from the harmonic modes at Γ. One soft mode can dominate that part in a cell.", "known_error": "These weren't themselves checked against measurements. In 356 oxide cells both constants were a median 2% above those of a method in VASP, whose static constant erred by about 25% against measured oxides. That one was 1.6 to 1.8 times too high for five of nine films with much La or Zr, and only 0.4 to 0.6 of the four highest measured constants, those of Nb₂O₅, SrTa₂O₆, LaLuO₃ and a bismuth borate.", "electronic_dielectric_constant": 2.93, "static_dielectric_constant": 11.6, "mean_born_charges_e": {"Al": 2.7, "La": 3.9, "Mg": 2.0, "O": -1.89}}, "run_times": ["r²SCAN+rVV10 relaxation, perturbation theory with a field and Allen–Feldman sums in our DFT code (101 atoms): 416 s on 16 vCPUs (AMD EPYC)."]}